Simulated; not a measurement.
{"formula": "Cu2Ga2Se3S", "space_group": "C2", "property": "point defect", "of": {"defect": "Cu vacancy"}, "method": {"name": "DD-RSH-CAM supercell at one k-point, with the atoms held where r²SCAN left them after a search in PBEsol, and corrected for its size", "program": "VASP 6.6.1, with our DFT code for the band gap and the permittivities, and pydefect 0.10.1 for the correction", "known_error": "This sort of defect wasn't checked systematically, but donors' levels deeper than 0.1 eV were 0.4 eV from measured ones on average, and anion vacancies' 0.2 eV."}, "notes": ["Charges from +1 to −1 were calculated, in a supercell of 48 atoms whose images lie 10.3 Å apart. There, at one mean-value k-point, away from Γ, VASP relaxed six defect structures with PBEsol, and then, with r²SCAN, the best at each charge that the defect held. A relaxation stops, often at its first step in the second functional, once it is predicted to gain under 4 meV more in the first or 8 meV in the second, and that gain is counted. One that runs out of steps may have up to 50 meV left. The size correction (after Kumagai and Oba) uses a static permittivity of 11.0 to 11.8 by axis.", "A shallow level's depth isn't the hybrid's own, since the model takes its mass and permittivity from the study in r²SCAN.", "The remaining notes are on the crystal's structure and ground state.", "r²SCAN puts Cu's and Ag's filled d levels too high, so such a compound's gap is typically 0.6 to 1.1 eV too narrow, and can close."], "caution": "Some of these results are doubtful; see the notes after them.", "structure": {"cell": {"a": 12.236, "b": 5.542, "c": 5.526, "beta": 116.53}, "sites": [["Cu", "4c", 0.1177, 0, 0.8518], ["Ga", "4c", 0.1232, 0.4804, 0.3787], ["Se", "2a", 0, 0.7396, 0], ["Se", "4c", 0.2502, 0.735, 0.7568], ["S", "2b", 0, 0.2409, 0.5]], "relaxed_in": "r²SCAN", "starting_structure": "a calculated one from the Open Quantum Materials Database"}, "values": {"host_band_gap_eV": 2.08, "stable_charges": [0, -1], "transition_levels": [{"charges": "0/-1", "above_valence_band_eV": 0.05, "below_conduction_band_eV": 2.03, "kind": "shallow acceptor"}]}, "ground_state": {"method": "r²SCAN", "program": "our DFT code", "energy_above_hull_meV_per_atom": 4, "magnetic_order": "none"}, "notes_on_the_results": {"notes": ["VASP then ran DD-RSH-CAM on two of the defect's structures and on the perfect cell, with the atoms held. Those are the states that were stable in r²SCAN or might become so, and the hybrid hasn't tested any other charge. The valence-band top is the perfect cell's highest level, moved by r²SCAN's step from its k-point to the true top, and the gap of 2.1 eV is DD-RSH-CAM's by our DFT code. DD-RSH-CAM's share of exact exchange falls from 100% at short range to 11% at long range, which is the inverse of the crystal's electronic permittivity, and is half way between at 0.4 Å. In our tests DD-RSH-CAM gives Cu₂O its measured gap, but makes those of CuCl, CuBr and CuI 0.5 to 0.8 eV too wide.", "As the Fermi level rises through the gap, the defect's charge goes from 0 to −1. (0/−1) is shallow: no deeper state of its hole was found, and a hydrogen-like model with a calculated band mass of 0.45 free-electron masses binds it by roughly 0.048 eV. No positive state was found to be stable in the gap.", "Counting from the valence-band top, the study from r²SCAN's energies, in HSE06's gap of 1.5 eV, has (0/−1) shallow, about 0.048 eV from the valence-band top by a hydrogen-like model.", "At a charge of −1, its nearest S (at first 2.27 Å away) moves about 0.05 Å inwards, and its 3 nearest Se (at first 2.42 Å away) move about 0.1 Å inwards.", "In DD-RSH-CAM some of the charge is in a band at a charge of 0, so that state is left out.", "These further numbers aren't settled. A state at a charge of 0 isn't counted, since some of the charge is in a band. If it is counted, then by DD-RSH-CAM's own states, at 0 and −1, (0/−1) lies 0.16 eV above the valence-band top. The energy of so spread a hole depends on the cell. At its one k-point, the perfect crystal's highest filled level lies 0.17 eV below the valence-band top, and the hole gains up to 0.21 eV by exchange with itself."]}, "run_times": {"this_property": ["Our DFT code, r²SCAN DFPT permittivity and Born charges with their ground state (8 atoms, 245 k-points, further k-points of its own for the field's response): 87 s on 16 vCPUs (AMD EPYC).", "Our DFT code, RPA@r²SCAN dielectric matrix at one q-point with its ground state (8 atoms, 4 k-points, 699 empty bands, 150 eV screening cutoff): 12 s on 16 vCPUs (AMD EPYC).", "Our DFT code, DD-RSH-CAM single point (8 atoms, 5×5×5 k-mesh): 1.8 min on 16 vCPUs (AMD EPYC).", "Our DFT code, r²SCAN single point (8 atoms, 60 k-points): 14 s on 4 vCPUs (AMD EPYC).", "Our DFT code, HSE06 single point (8 atoms, 5×5×5 k-mesh): 1.7 min on 16 vCPUs (AMD EPYC).", "Our DFT code, r²SCAN single point with band energies (8 atoms, 135 k-points, bands at 4 k-points): 16 s on 4 vCPUs (AMD EPYC).", "Our DFT code, r²SCAN DFPT Γ-point phonons, permittivity and Born charges with their ground state (8 atoms, 245 k-points, further k-points of its own for the field's response): 2.4 min on 16 vCPUs (AMD EPYC).", "pydefect, finite-size charge corrections, 6 runs: 1 to 3 s each on 4 vCPUs (AMD EPYC), summing to 12 s.", "Its runs, timed or not, include those on the perfect crystal, and the semilocal search for the defect's structures."]}}